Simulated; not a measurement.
{"formula": "Li3CuI4", "space_group": "I-42m", "property": "orbital make-up of the electronic states", "method": {"name": "r²SCAN+rVV10, with Löwdin's projections of the states", "program": "our DFT code", "known_error": "In our tests on 61 crystals, our DFT code and VASP agreed within 0.05 eV on a centre and 1 point on a share nine times in ten, but another choice of orbitals often changes a share by 10 to 60% of itself, and typically moves a centre by 0.1 eV, or by 0.3 for an early metal's d and 0.7 for a metal's p."}, "notes": ["Our DFT code projects the states on free atoms' orbitals, made orthogonal by Löwdin's method, and our own script averages over energy, so counts and shares are approximate.", "A shell's centre is the mean energy of the middle 80% of its filled states, over all its element's atoms, and its marks are the means around their 10% and 90% points. Its count includes its share of the bonds, so a formally empty shell has one too.", "Energies are from the valence-band top, and states are counted down to −12 eV, or −17 for I 5p. A shell may have gaps between its marks, so its centre is a mean and needn't be a level. Weight in a distant band can pull a mark far out, and the centre too.", "The shares of the highest filled and the lowest empty state are means over any states that are degenerate with them. Those within 0.3 eV can differ, since a flatter band nearby can outweigh that state.", "These states are calculated without spin–orbit coupling, which would split I 5p.", "The remaining notes are on the crystal's structure and ground state.", "r²SCAN binds monovalent Cu in halides too weakly against divalent Cu and the metal, by 0.3 to 0.5 eV for each Cu atom in our tests against measurement. So it makes the real CuCl, CuBr and CuI unstable, and halides with less Cu too stable.", "r²SCAN+rVV10 puts Cu's and Ag's filled d levels too high, so such a compound's gap is typically 1 to 2 eV too narrow, and can close.", "With spin–orbit coupling a gap in r²SCAN+rVV10 is usually too narrow, so it needn't be nearer the real one than the gap without."], "caution": "Some of these results are doubtful; see the notes after them.", "structure": {"cell": {"a": 6.257, "c": 12.467}, "sites": [["Li", "2a", 0, 0, 0], ["Li", "4d", 0, 0.5, 0.25], ["Cu", "2b", 0, 0, 0.5], ["I", "8i", 0.2411, 0.2411, 0.3786]], "relaxed_in": "r²SCAN+rVV10", "starting_structure": "a calculated one from the Alexandria database"}, "values": {"filled_shells": {"Cu 3d": {"electrons_per_atom": 9.9, "centre_eV": -0.64, "lower_mark_eV": -2.5, "upper_mark_eV": -0.1}, "I 5p": {"electrons_per_atom": 5.6, "centre_eV": -2.55, "lower_mark_eV": -3.6, "upper_mark_eV": -1.2}}, "shares_within_0.3_eV_of_the_valence_band_top_percent": {"Cu 3d": 72, "I 5p": 26, "the rest": 3}, "shares_within_0.3_eV_of_the_conduction_band_bottom_percent": {"I 5p": 6, "the rest": 94}, "shares_of_the_highest_filled_state_percent": {"Cu 3d": 62, "I 5p": 37, "the rest": 2}, "shares_of_the_lowest_empty_state_percent": {"I 5p": 3, "the rest": 97}}, "ground_state": {"method": "r²SCAN+rVV10", "program": "our DFT code", "energy_above_hull_meV_per_atom": 20, "magnetic_order": "none"}, "notes_on_the_results": {"notes": ["The rest of the states lies in shells that aren't named, such as most elements' outer s, or in no orbital, as between the atoms. At the conduction-band bottom it is so large that the named shells are a poor description. Most metals' empty p shells aren't projected on, so their neighbours' counts and shares take in part of that weight."]}, "run_times": {"this_property": ["Our DFT code, r²SCAN+rVV10 single point with density of states (8 atoms, 5×5×5 k-mesh, 10×10×10 k-mesh for the density of states): 26 s on 16 vCPUs (Intel Xeon)."]}}